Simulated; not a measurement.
{"formula": "Sc3PdAu2In3", "space_group": "P-62m", "property": "orbital make-up of the electronic states", "method": {"name": "r²SCAN, with Löwdin's projections of the states", "program": "our DFT code", "known_error": "In our tests on 61 crystals, our DFT code and VASP agreed within 0.05 eV on a centre and 1 point on a share nine times in ten, but another choice of orbitals often changes a share by 10 to 60% of itself, and typically moves a centre by 0.1 eV, or by 0.3 for an early metal's d and 0.7 for a metal's p."}, "notes": ["Our DFT code projects the states on free atoms' orbitals, made orthogonal by Löwdin's method, and our own script averages over energy, so counts and shares are approximate.", "A shell's centre is the mean energy of the middle 80% of its filled states, over all its element's atoms, and its marks are the means around their 10% and 90% points. Its count includes its share of the bonds, so a formally empty shell has one too.", "Energies are from the Fermi level, and states are counted down to −12 eV, or −17 for Sc 3d, In 5s and In 5p. A shell may have gaps between its marks, so its centre is a mean and needn't be a level. Weight in a distant band can pull a mark far out, and the centre too.", "Densities of states are of both spins, and are converged to about 5%, except beside narrow peaks and in dips. Those at the Fermi level are averaged over about 0.1 eV, so beside a steep edge they take in its tail.", "The rest of the states lies in shells that aren't named, such as most elements' outer s, or in no orbital, as between the atoms. Most metals' empty p shells aren't projected on, so their neighbours' counts and shares take in part of that weight.", "The d shell of Sc is wide enough to take in part of the neighbours' states, so its weight in the filled states and at the Fermi level can be too high.", "These states are calculated without spin–orbit coupling, which would split Au 5d and In 5p."], "structure": {"cell": {"a": 7.681, "c": 3.505}, "sites": [["Sc", "3f", 0.3947, 0, 0], ["Pd", "1a", 0, 0, 0], ["Au", "2d", "1/3", "2/3", 0.5], ["In", "3g", 0.7304, 0, 0.5]], "relaxed_in": "r²SCAN", "starting_structure": "a calculated one from the Open Quantum Materials Database"}, "values": {"filled_shells": {"Sc 3d": {"electrons_per_atom": 1.8, "centre_eV": -2.06, "lower_mark_eV": -5.8, "upper_mark_eV": -0.3}, "Pd 4d": {"electrons_per_atom": 9.3, "centre_eV": -3.57, "lower_mark_eV": -4.7, "upper_mark_eV": -2.3}, "Au 5d": {"electrons_per_atom": 9.5, "centre_eV": -5.26, "lower_mark_eV": -5.9, "upper_mark_eV": -4.3}, "In 5s": {"electrons_per_atom": 1.2, "centre_eV": -6.13, "lower_mark_eV": -8.3, "upper_mark_eV": -2.1}, "In 5p": {"electrons_per_atom": 2.5, "centre_eV": -2.81, "lower_mark_eV": -6.4, "upper_mark_eV": -0.6}}, "states_at_the_fermi_level_per_eV_per_atom": 0.37, "mean_states_per_eV_per_atom_in_ranges_from_the_fermi_level": {"−1.5 to 0 eV": 0.53, "−0.3 to 0 eV": 0.43, "0 to 0.3 eV": 0.28, "0 to 1.5 eV": 0.63}, "shares_at_the_fermi_level_percent": {"Sc 3d": 57, "In 5p": 21, "Au 5d": 3, "Pd 4d": 3, "In 5s": 2, "the rest": 14}, "states_at_the_fermi_level_per_eV_per_atom_of_its_element": {"Sc 3d": 0.64, "Pd 4d": 0.1, "Au 5d": 0.054, "In 5s": 0.023, "In 5p": 0.23}}, "ground_state": {"method": "r²SCAN", "program": "our DFT code", "energy_above_hull_meV_per_atom": 0, "magnetic_order": "none"}, "notes_on_the_results": {"notes": ["Within 1.5 eV of the Fermi level the density of states, per eV and atom and averaged over about 0.1 eV, is highest (1.38) at the upper end of that range. Within 1.5 eV of the Fermi level it is lowest (0.25) at +0.25 eV."]}, "run_times": {"this_property": ["Our DFT code, r²SCAN single point with density of states (9 atoms, 360 k-points, 1,900-point k-mesh for the density of states): 25 s on 16 vCPUs (AMD EPYC)."]}}